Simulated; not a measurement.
{"formula": "AgGaS2", "space_group": "I-42d", "property": "point defect", "of": {"defect": "Ga on S's site"}, "method": {"name": "HSE06 supercell at one k-point, with the atoms held where r²SCAN left them after a search in PBEsol, and corrected for its size", "program": "VASP 6.6.1, with our DFT code for the band gap and the permittivities, and pydefect 0.10.1 for the correction", "known_error": "This sort of defect wasn't checked systematically, but donors' levels deeper than 0.1 eV were 0.3 eV from measured ones on average, and anion vacancies' 0.5 eV."}, "notes": ["Charges from +3 to −3 were calculated, in a supercell of 48 atoms whose images lie 10.5 Å apart. There, at one mean-value k-point, away from Γ, VASP relaxed 21 defect structures with PBEsol, and then, with r²SCAN, the best at each charge that the defect held. A relaxation stops, often at its first step in the second functional, once it is predicted to gain under 4 meV more in the first or 8 meV in the second, and that gain is counted. One that runs out of steps may have up to 50 meV left. The size correction (after Kumagai and Oba) uses a static permittivity of 9.0 to 9.1 by axis.", "The remaining notes are on the crystal's structure and ground state.", "r²SCAN puts Cu's and Ag's filled d levels too high, so such a compound's gap is typically 0.6 to 1.1 eV too narrow, and can close."], "caution": "Some of these results are doubtful; see the notes after them.", "values": {"host_band_gap_eV": 2.25, "stable_charges": [3, 1, 0, -1], "further_charges_may_be_stable": true, "transition_levels": [{"charges": "+3/+1", "above_valence_band_eV": 0.3, "below_conduction_band_eV": 1.94}, {"charges": "+1/0", "above_valence_band_eV": 1.31, "below_conduction_band_eV": 0.94}, {"charges": "0/-1", "above_valence_band_eV": 1.81, "below_conduction_band_eV": 0.44}]}, "structure": {"cell": {"a": 5.756, "c": 10.391}, "sites": [["Ag", "4a", 0, 0, 0], ["Ga", "4b", 0, 0, 0.5], ["S", "8d", 0.2893, 0.25, 0.125]], "relaxed_in": "r²SCAN", "starting_structure": "a measured one from the Crystallography Open Database"}, "ground_state": {"method": "r²SCAN", "program": "our DFT code", "energy_above_hull_meV_per_atom": 0, "magnetic_order": "none"}, "notes_on_the_results": {"notes": ["VASP then ran HSE06 on five of the defect's structures and on the perfect cell, with the atoms held. Those are the states that were stable in r²SCAN or might become so, and the hybrid hasn't tested any other charge. The valence-band top is the perfect cell's highest level, moved by r²SCAN's step from its k-point to the true top, and the gap of 2.2 eV is HSE06's by our DFT code.", "As the Fermi level rises through the gap, the defect's charge goes from +3 to +1, then 0, then −1. (+3/+1) lies 0.30 eV above the valence-band top and 1.94 eV below the conduction-band bottom. It takes more than one electron at once (negative U), and there the charge +2 lies 0.24 eV higher. (+1/0) lies 1.31 eV above the valence-band top and 0.94 eV below the conduction-band bottom. (0/−1) lies 1.81 eV above the valence-band top and 0.44 eV below the conduction-band bottom.", "Counting from the valence-band top, the study from r²SCAN's energies, in the same gap, has (+3/+1) at 0.21 eV; (+1/0) at 1.24 eV; (0/−1) at 1.74 eV.", "At a charge of −1, it has 2 Ga at 2.36 Å and 2 Ag at 2.48 Å, where S had 2 Ga at 2.29 Å and 2 Ag at 2.56 Å. At a charge of 0, with one unpaired electron and 33% of the atoms' spin on one Ga, it has 2 Ga at 2.43 Å and 2 Ag at 2.60 to 2.71 Å, where S had 2 Ga at 2.29 Å and 2 Ag at 2.56 Å, and lies 0.3 Å off the site. At a charge of +1, it has 2 Ga at 2.46 Å and 2 Ag at 2.73 to 2.81 Å, where S had 2 Ga at 2.29 Å and 2 Ag at 2.56 Å. At a charge of +3, it has 2 Ag at 2.59 Å, where S had 2 Ga at 2.29 Å and 2 Ag at 2.56 Å (of which 2 Ga are now 3.69 to 3.75 Å away), and lies 1.0 Å off the site, and 2 Ga atoms have moved 0.8 Å away from the defect's site.", "No charge more positive than +3 was calculated, though it may reach one, so a level may be missing. Only the nearest neighbours are listed, so longer bonds may be left out."]}, "run_times": {"this_property": ["Our DFT code, r²SCAN single point (8 atoms, 75 k-points): 6 s on 4 vCPUs (AMD EPYC).", "Our DFT code, HSE06 single point with band energies (8 atoms, 75 k-points, bands at 1 k-point): 32 s on 16 vCPUs (AMD EPYC).", "Our DFT code, r²SCAN single point with band energies (8 atoms, 5×5×5 k-mesh, bands at 4 k-points): 8 s on 4 vCPUs (AMD EPYC).", "Our DFT code, r²SCAN DFPT Γ-point phonons, permittivity and Born charges with their ground state (8 atoms, 5×5×5 k-mesh, further k-points of its own for the field's response): 34 s on 16 vCPUs (AMD EPYC).", "pydefect, finite-size charge corrections, 28 runs: 2 to 3 s each on 4 vCPUs, summing to 59 s.", "Its runs, timed or not, include those on the perfect crystal, and the semilocal search for the defect's structures."]}}